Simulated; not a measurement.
{"property": "formation energy and charge levels of a defect in a 2D semiconductor or insulator", "host": "monolayer MoTe₂ (2H)", "formula": "MoTe2", "defect": "an adatom of Sn", "symbol": "Sn_ad", "series": ["Adatoms on monolayer MoTe₂, with what is put in changing", "Monolayers with Sn as an adatom, with the host changing"], "method": "Plane-wave PAW DFT in our DFT code, on a free-standing monolayer that repeats only in its plane, with no symmetry and no vibrations. r²SCAN+rVV10 made 95 rough relaxations in a cell of 36 sites at one k-point, from different sites, remade bonds, random moves and net spins, and from the lowest neutral shapes among 120 relaxations in the learned potential PET-MAD and in another. r²SCAN+rVV10 relaxed the lowest few at each charge in the main cell of 108 sites at Γ, and HSE06, which has no dispersion here, relaxed the lowest few of those, and each charge's shape at the next. r²SCAN+rVV10 also tried HSE06's lowest. rev-vdW-DF2 relaxed only r²SCAN+rVV10's lowest, or failing that HSE06's. Each of these three functionals has its own lattice, which is held. Forces were brought under 0.025 eV/Å. The charges from −2 to +2 were tried. The screened hybrid is a single point on HSE06's structure. It is r²SCAN with a share of exact exchange that follows the sheet's calculated screening, from 5% at short range to 100% at long range. Spin–orbit coupling is only in the values that name it, which are single points with any moment along the normal. Each listed charge's lowest state in the main cell was tested by our DFT code's search for lower electronic states. A charged cell is corrected to a lone defect by our own form of the dielectric-slab correction (after Komsa and others, Phys. Rev. X 4, 031044), with r²SCAN+rVV10's static polarisabilities and the far atoms' potentials.", "lab_check_and_known_error": "This kind missed its lab check for levels, sites and ionisation energies, and passed it for the type of doping. The levels were measured by tunnelling in Mo and W dichalcogenides on substrates, while these sheets are free, and are themselves uncertain by 0.1 to 0.35 eV. With spin–orbit shifts added, HSE06's one-electron levels missed 21 measured depths by 0.30 eV on average (14% of the gap, against a mark of 10%), mostly by being shallower, and ordered 87% of clearly different pairs rightly. Its charge transition levels missed 12 by 0.29 eV (15%), the screened hybrid's by 0.27 (14%), and both ordered only 55% rightly. HSE06 had the measured type of doping in 24 of 26 cases, and the site, shape or spin in 10 of 14, some of them measured on thicker crystals, and two hosts' ionisation energies missed by 3% on average. Before doubtful measurements were set aside those were 25 of 29, 10 of 15 and, for three hosts, 6%. No formation energy was checked against a measurement. In r²SCAN+rVV10, and mostly in Mo and W dichalcogenides, a cell about twice as large moved formation energies and levels by 0.02 eV on average (under 1% of the mean energy or gap), though a shallow carrier's can move by 0.2. In that functional VASP repeated 49 formation energies to 0.02 eV on average (0.7% of their mean size), and 99 levels to under 0.01 eV (0.3% of the gap). In 59 cases from across this kind, a search with three times the starts found an HSE06 state that was over 0.1 eV lower (4% of a typical gap) at 10 of 195 charges, by up to 0.85 eV, though at none in a Mo or W dichalcogenide.", "definitions": "A defect counts as named while its guests stay near their sites and no other atom leaves its own by most of a bond. Other defects of the same atoms, such as swaps, weren't searched in full. Charge transition levels are thermodynamic, between the lowest shapes and spins found at each charge, and include the weakly screened energy of charging a sheet in vacuum. Of the band gaps, only the screened hybrid's and G₀W₀'s have that energy too, so a level just beyond another method's edge (a negative depth) can be inside a free sheet's gap. The screened hybrid's depths can be a few tenths of an eV too large, as its gap is mostly wider than G₀W₀'s and lacks spin–orbit coupling. A substrate or a dielectric would narrow the gap, and make donors and acceptors shallower. A carrier spreads over the cell if its mean weight on the outer half of the atoms is over 60% of that on all. A charge that is only such a carrier isn't counted, and a method that doesn't hold a charge has no value for its levels. A defect that is positive at mid-gap acts as a donor, and one that is negative as an acceptor, while a neutral one may still be a deep trap. There two charges are given where a level lies within 0.1 eV, and a neutral defect's spread carrier counts as given up. The screening length is 2π times the in-plane polarisability. One-electron levels are Kohn–Sham eigenvalues above that method's valence band, aligned by the far atoms with no charge correction. They're among the ten bands on either side of the last filled one, less those that spread over the cell. Without spin or spin–orbit coupling each holds two electrons. HSE06's solid reservoirs have r²SCAN+rVV10's cells, which are scaled to its own minimum unless they hold layers, chains or molecules. In a limit that is rich in one of the host's elements, the monolayer sets the other's, and no further compound is considered. A method in which the monolayer is unstable against its elements has no such limits. Heights count from the bent sheet, and nearest atoms are in Å from the defect's middle, with z along the normal. Moments are Hirshfeld's. A small v is a vacancy.", "notes": ["Sn_ad(-1) is counted, in r²SCAN+rVV10 and the runs that start from it, with a net spin of 1 μB.", "Sn_ad(-1) has another spin within 0.05 eV in HSE06, so its spin is undecided.", "Sn_ad(-1) has opposed moments in HSE06, which favours them, so it may be a broken-symmetry stand-in for the true spin state. Its largest moment is 1.4 μB there, and 1.4 in r²SCAN+rVV10.", "Sn_ad(-1) ended with another shape in rev-vdW-DF2 than it started with.", "In HSE06 the level to the charge -2 lies well inside the conduction band, and isn't listed.", "In the screened hybrid the charge +2 is stable over less than 0.15 eV, which is within the method's error.", "In the screened hybrid the charge -1 is stable over less than 0.15 eV, which is within the method's error."], "host_values": {"lattice_constants_Å": {"HSE06": [3.512], "r²SCAN+rVV10": [3.54], "rev-vdW-DF2": [3.538]}, "bonds_in_HSE06_Å": {"Mo–Te": [2.7]}, "band_gap_eV": {"HSE06": 1.57, "screened hybrid": 1.9, "r²SCAN+rVV10": 1.17, "rev-vdW-DF2": 1.11, "r²SCAN+rVV10 with spin–orbit coupling": 1.04, "G₀W₀ from r²SCAN, on HSE06's structure": 1.67}, "valence_band_from_the_vacuum_eV": {"HSE06": -5.22, "screened hybrid": -5.4, "r²SCAN+rVV10": -5.08, "rev-vdW-DF2": -5.08, "r²SCAN+rVV10 with spin–orbit coupling": -4.95}, "static_screening_length_in_r²SCAN+rVV10_Å": 67.6, "carriers_trapped_by_the_perfect_sheet": {"about": "In the same cells and methods, the sheet with no defect was searched for a pair of holes or of electrons that traps itself, from joined atoms and broken bonds, and in HSE06 for a single carrier, from a few distortions. A positive depth means that they are lower trapped than in the band, and a negative one that the state is metastable. No barrier to trapping was calculated, and none of this was checked against a measurement.", "states": [{"carriers": "an electron", "structure_in_HSE06": "No bond is made or broken. The largest moment is 0.78 μB, on Mo.", "transition": "(0/-1)", "below_the_conduction_band_eV": {"HSE06": -0.06, "screened hybrid": 0.02}}, {"carriers": "two electrons", "structure_in_HSE06": "No bond is made or broken. The largest moment is 0.80 μB, on Mo.", "transition": "(0/-2)", "below_the_conduction_band_eV": {"HSE06": -0.33, "screened hybrid": -0.24}}]}, "formation_energy_eV_per_formula_unit": {"HSE06": -1.0, "r²SCAN+rVV10": -0.66, "rev-vdW-DF2": -0.53}}, "formation_energy_when_neutral_eV": {"from α-Sn": {"HSE06": 2.31, "r²SCAN+rVV10": 2.26, "rev-vdW-DF2": 2.11}}, "energy_released_as_the_free_neutral_atom_joins_the_sheet_eV": {"HSE06": 0.85, "r²SCAN+rVV10": 1.2, "rev-vdW-DF2": 1.18}, "charge_with_the_Fermi_level_at_mid_gap": {"HSE06": "0", "screened hybrid": "0", "r²SCAN+rVV10": "0", "rev-vdW-DF2": "0"}, "charges_stable_within_the_gap": {"HSE06": [1, 0], "screened hybrid": [2, 1, 0, -1]}, "charge_transition_levels": [{"transition": "(+2/+1)", "from_the_vacuum_eV": {"HSE06": -5.25, "screened hybrid": -5.28, "r²SCAN+rVV10": -5.26, "rev-vdW-DF2": -5.28, "r²SCAN+rVV10 with spin–orbit coupling": -5.25}, "above_the_valence_band_eV": {"HSE06": -0.03, "screened hybrid": 0.12, "r²SCAN+rVV10": -0.18, "rev-vdW-DF2": -0.2, "r²SCAN+rVV10 with spin–orbit coupling": -0.31}, "below_the_conduction_band_eV": {"HSE06": 1.6, "screened hybrid": 1.79, "r²SCAN+rVV10": 1.36, "rev-vdW-DF2": 1.31, "r²SCAN+rVV10 with spin–orbit coupling": 1.34}}, {"transition": "(+1/0)", "from_the_vacuum_eV": {"HSE06": -4.55, "screened hybrid": -4.62, "r²SCAN+rVV10": -4.62, "rev-vdW-DF2": -4.64, "r²SCAN+rVV10 with spin–orbit coupling": -4.61}, "above_the_valence_band_eV": {"HSE06": 0.66, "screened hybrid": 0.77, "r²SCAN+rVV10": 0.45, "rev-vdW-DF2": 0.44, "r²SCAN+rVV10 with spin–orbit coupling": 0.34}, "below_the_conduction_band_eV": {"HSE06": 0.9, "screened hybrid": 1.13, "r²SCAN+rVV10": 0.72, "rev-vdW-DF2": 0.67, "r²SCAN+rVV10 with spin–orbit coupling": 0.7}}, {"transition": "(0/-1)", "caution": "Some of these results are doubtful; see the notes after them.", "from_the_vacuum_eV": {"HSE06": -3.65, "screened hybrid": -3.57, "r²SCAN+rVV10": -3.64, "rev-vdW-DF2": -3.75, "r²SCAN+rVV10 with spin–orbit coupling": -3.63}, "above_the_valence_band_eV": {"HSE06": 1.57, "screened hybrid": 1.83, "r²SCAN+rVV10": 1.43, "rev-vdW-DF2": 1.33, "r²SCAN+rVV10 with spin–orbit coupling": 1.31}, "below_the_conduction_band_eV": {"HSE06": 0.0, "screened hybrid": 0.08, "r²SCAN+rVV10": -0.26, "rev-vdW-DF2": -0.22, "r²SCAN+rVV10 with spin–orbit coupling": -0.27}, "notes_on_the_results": {"caution": ["In HSE06 and the screened hybrid the perfect sheet's own level for trapped electrons is deeper than this one or within 0.2 eV of it, so in this step the defect holds them little better, if at all. At the charge -1, r²SCAN+rVV10 has another shape or spin than HSE06, and rev-vdW-DF2 starts from that. At the charge -1 the carrier is lower when spread over the cell in r²SCAN+rVV10, where a higher state that holds it is counted."]}}], "agreement_of_the_methods": "HSE06, r²SCAN+rVV10 and rev-vdW-DF2 agree on the sign of the formation energy from the elements, and span 0.20 eV, or 9% of the largest. HSE06, screened hybrid, r²SCAN+rVV10 and rev-vdW-DF2 agree on its charge at mid-gap. From the vacuum, the 4 functionals' (+2/+1) levels span 0.03 eV, or 2% of HSE06's gap. From the vacuum, the 4 functionals' (+1/0) levels span 0.09 eV, or 6% of HSE06's gap. From the vacuum, the 4 functionals' (0/-1) levels span 0.18 eV, or 11% of HSE06's gap.", "states": [{"charge": 2, "method": "HSE06", "net_spin_μB": 0, "structure": "One Sn lies 1.91 Å beyond the sheet's outer plane of atoms, in line with a site of Mo along the normal, with 3 Te at 2.90 Å.", "Bader_charges_e": ["Sn +0.84"], "one_electron_levels_in_the_gap_eV": {"HSE06": ["1.25 (×2): empty, 41% on Mo, 30% on Te, 28% on Sn", "1.39: empty, 76% on Mo, 17% on Te, 8% on Sn"], "r²SCAN+rVV10 with spin–orbit coupling": ["0.73 (×2): empty", "0.85 (×2): empty", "0.90 (×2): empty"]}, "charge_correction_eV": 2.83, "nearest_atoms": ["Sn 0.00 0.00 3.79", "Te 1.88 -1.09 1.87", "Te -1.89 -1.09 1.87", "Te 0.00 2.18 1.87", "Mo 0.00 0.00 0.21"]}, {"charge": 1, "method": "HSE06", "net_spin_μB": 1, "structure": "One Sn lies 2.36 Å beyond the sheet's outer plane of atoms, bridging two atoms, with 2 Te at 2.97 Å.", "largest_moments_μB": ["Sn 0.72", "Mo 0.09", "Mo 0.06"], "Bader_charges_e": ["Sn +0.55"], "one_electron_levels_in_the_gap_eV": {"HSE06": ["0.12: up, filled, 52% on Sn, 28% on Mo, 20% on Te", "1.26: up, empty, 46% on Mo, 28% on Te, 25% on Sn", "1.57: up, empty, 39% on Mo, 34% on Sn, 27% on Te", "1.34: down, empty, 40% on Mo, 30% on Sn, 30% on Te", "1.42: down, empty, 52% on Mo, 25% on Sn, 24% on Te"], "r²SCAN+rVV10 with spin–orbit coupling": ["0.02: filled", "0.77: empty", "0.89: empty", "0.95: empty"]}, "charge_correction_eV": 0.75, "nearest_atoms": ["Sn 0.00 0.00 4.17", "Te 1.75 -0.11 1.77", "Te -1.75 -0.11 1.77", "Te 0.00 2.98 1.81", "Te 0.00 -3.17 1.82"]}, {"charge": 0, "method": "HSE06", "net_spin_μB": 2, "structure": "One Sn lies 2.77 Å beyond the sheet's outer plane of atoms, in line with a site of Te along the normal, with 1 Te at 2.84 Å.", "largest_moments_μB": ["Sn 1.40", "Mo 0.18", "Mo 0.18", "Mo 0.18", "Mo -0.10", "Mo -0.10", "Mo -0.10"], "Bader_charges_e": ["Sn +0.15"], "one_electron_levels_in_the_gap_eV": {"HSE06": ["0.55 (×2): up, filled, 67% on Sn, 17% on Te, 16% on Mo"], "r²SCAN+rVV10 with spin–orbit coupling": ["0.24: filled", "0.46: filled"]}, "nearest_atoms": ["Sn 0.00 0.00 4.55", "Te 0.00 0.00 1.71", "Te 1.76 3.04 1.80", "Te -1.76 3.04 1.80", "Te 3.52 0.00 1.80", "Te -1.76 -3.05 1.80", "Te -3.52 0.00 1.80", "Te 1.76 -3.05 1.80"], "next_states_found": [{"higher_by_eV": {"HSE06": 0.19}, "net_spin_μB": 0, "structure": "One Sn lies 2.75 Å beyond the sheet's outer plane of atoms, in line with a site of Te along the normal, with 1 Te at 2.83 Å. Its moments are opposed (a broken-symmetry state), so this isn't a true gap between multiplets."}, {"higher_by_eV": {"HSE06": 0.24}, "net_spin_μB": 0, "structure": "One Sn lies 2.32 Å beyond the sheet's outer plane of atoms, bridging two atoms, with 2 Te at 2.92 Å."}]}, {"charge": -1, "method": "HSE06", "net_spin_μB": 3, "structure": "One Sn lies 2.68 Å beyond the sheet's outer plane of atoms, leaning from its nearest atom, with 1 Te at 2.85 Å.", "largest_moments_μB": ["Sn 1.43", "Mo 0.82", "Mo 0.82", "Mo -0.48", "Mo 0.17", "Mo -0.14", "Mo -0.14"], "Bader_charges_e": ["Sn +0.06"], "one_electron_levels_in_the_gap_eV": {"HSE06": ["0.41: up, filled, 41% on Mo, 35% on Sn, 24% on Te", "0.61: up, filled, 68% on Sn, 17% on Te, 16% on Mo", "0.86: up, filled, 44% on Mo, 35% on Sn, 21% on Te", "0.19: down, filled, 70% on Mo, 30% on Te"], "r²SCAN+rVV10 with spin–orbit coupling": ["0.35: filled", "0.57: filled", "0.77: filled"]}, "charge_correction_eV": 0.68, "nearest_atoms": ["Sn 0.00 0.00 4.46", "Te 0.33 -0.22 1.64", "Te -1.46 2.84 1.80", "Te -3.22 -0.20 1.80", "Te 2.05 2.92 1.85", "Te -1.53 -3.29 1.85"], "next_states_found": [{"higher_by_eV": {"HSE06": 0.01}, "net_spin_μB": 1, "structure": "One Sn lies 2.68 Å beyond the sheet's outer plane of atoms, leaning from its nearest atom, with 1 Te at 2.86 Å. Its moments are opposed (a broken-symmetry state), so this isn't a true gap between multiplets."}]}], "lowest_neutral_shapes_of_the_search": [{"method": "r²SCAN+rVV10, roughly, in the small cell", "above_the_lowest_eV": 0.0, "net_spin_μB": 2, "structure": "One Sn lies 2.75 Å beyond the sheet's outer plane of atoms, in line with a site of Te along the normal, with 1 Te at 2.84 Å."}, {"method": "r²SCAN+rVV10, roughly, in the small cell", "above_the_lowest_eV": 0.26, "net_spin_μB": 0, "structure": "One Sn lies 2.30 Å beyond the sheet's outer plane of atoms, bridging two atoms, with 2 Te at 2.92 Å."}], "run_times": ["r²SCAN+rVV10 single point in our DFT code (36 atoms): 14 s on 4 vCPUs (AMD EPYC).", "r²SCAN+rVV10 rough relaxations of the search, up to eight in turn, in our DFT code, 19 runs (37 atoms): 128 to 4,817 s each on 4 vCPUs (AMD EPYC, Intel Xeon).", "relaxations with a learned potential, and not DFT (37 atoms): 9 s on one shared H100.", "relaxations with the learned potential PET-MAD, and not DFT (37 atoms): 106 s on 16 vCPUs (AMD EPYC).", "r²SCAN+rVV10 single point in our DFT code, 7 runs (108 to 109 atoms): 43 to 148 s each on 16 vCPUs (AMD EPYC, AMD EPYC 9R45, Intel Xeon).", "r²SCAN+rVV10 relaxation in our DFT code, 14 runs (109 atoms): 63 to 815 s each on 16 vCPUs (AMD EPYC, Intel Xeon).", "HSE06 single point in our DFT code (108 atoms): 14 s on one H100.", "HSE06 relaxation in our DFT code, 14 runs (109 atoms): 11 to 45 s each on one H200.", "HSE06 relaxation in our DFT code, 2 runs (109 atoms): 36 to 55 s each on one H100.", "HSE06 relaxation in our DFT code, 3 runs (109 atoms): 457 to 1,731 s each on 16 vCPUs (AMD EPYC, Intel Xeon).", "HSE06 search for a lower electronic state in our DFT code, 3 runs (109 atoms): 42 to 58 s each on one H200.", "r²SCAN+rVV10 search for a lower electronic state in our DFT code, 6 runs (109 atoms): 255 to 4,300 s each on 16 vCPUs (AMD EPYC, Intel Xeon).", "screened hybrid single point in our DFT code (108 atoms): 31 s on one H200.", "screened hybrid single point with a search for a lower electronic state in our DFT code, 4 runs (109 atoms): 46 to 133 s each on one H200.", "rev-vdW-DF2 single point in our DFT code (108 atoms): 26 s on 16 vCPUs (AMD EPYC).", "rev-vdW-DF2 relaxation with a search for a lower electronic state in our DFT code, 5 runs (109 atoms): 72 to 657 s each on 16 vCPUs (AMD EPYC, Intel Xeon).", "r²SCAN+rVV10 spin–orbit single point in our DFT code (108 atoms): 15 s on one H200.", "r²SCAN+rVV10 spin–orbit single point with a search for a lower electronic state in our DFT code, 3 runs (109 atoms): 22 to 52 s each on one H200.", "r²SCAN+rVV10 spin–orbit single point with a search for a lower electronic state in our DFT code (109 atoms): 57 s on one H100.", "HSE06 search for a lower electronic state in our DFT code (109 atoms): 52 s on one H100.", "HSE06 search for a lower electronic state in our DFT code, 2 runs (109 atoms): 4,962 to 5,186 s each on 32 vCPUs (AMD EPYC, Intel Xeon).", "screened hybrid single point with a search for a lower electronic state in our DFT code (109 atoms): 8,003 s on 32 vCPUs (Intel Xeon).", "r²SCAN+rVV10 spin–orbit single point with a search for a lower electronic state in our DFT code (109 atoms): 2,004 s on 32 vCPUs (Intel Xeon)."]}